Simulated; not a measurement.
{"formula": "AlCrF5", "space_group": "Immm", "property": "band gap and magnetic moments under pressure", "method": {"name": "r²SCAN+U (U = 1 eV on Cr), from cells of slightly less and more volume with the shape and atoms relaxed, at 0 K", "program": "dft", "known_error": "In our tests of r²SCAN on nine mostly stiff crystals without moments, the gap's dE/d ln V was on average 1.0 eV from the measured one and its dE/dP 7 meV per GPa, though a soft crystal's error per GPa can be many times that, and those tests say nothing of a magnet's slopes."}, "notes": ["The remaining notes are on the crystal's structure and ground state.", "In our tests on five chlorides and bromides, the gap in r²SCAN with a U was up to 1.5 eV too narrow. We have tested no fluoride, whose gap may be several eV too narrow.", "r²SCAN+U can choose the wrong magnetic order, or give one to a crystal that really has none."], "caution": "Some of these results are doubtful; see the notes after them.", "values": {"gap_slope_with_pressure_meV_per_GPa": -4.0, "gap_slope_with_log_volume_eV": 0.42, "least_direct_gap_slope_with_log_volume_eV": 0.35, "log_moment_slope_with_log_volume": 0.01, "hydrostatic_bulk_modulus_GPa": 106}, "structure": {"cell": {"a": 3.611, "b": 6.213, "c": 7.468}, "sites": [["Al", "2a", 0, 0, 0], ["Cr", "2c", 0.5, 0.5, 0], ["F", "2b", 0, 0.5, 0.5], ["F", "4g", 0, 0.291, 0], ["F", "4i", 0, 0, 0.2393]], "relaxed_in": "r²SCAN+U (U = 1 eV on Cr)", "starting_structure": "a calculated one from the Materials Project"}, "ground_state": {"method": "r²SCAN+U", "program": "dft", "energy_above_hull_meV_per_atom": 29, "band_gap_eV": 1.55, "magnetic_order": "ferromagnetic", "kind_of_order_is_decided_in_this_method": false}, "notes_on_the_results": {"notes": ["With 2% less and more volume (steps of 0.02 in ln V), and the shape and atoms relaxed, in the same magnetic order, the pressure changes by +2.21 and −2.01 GPa, which is a bulk modulus of 106 GPa. Each 1% of volume changes a by 0.23%, b by 0.53% and c by 0.23%.", "The r²SCAN+U gap changes by −8 meV when squeezed and by +9 meV when stretched, so dE/d ln V is 0.42 eV and dE/dP is −4.0 meV per GPa.", "The least direct gap changes by −6 meV when squeezed and by +7 meV when stretched, so its dE/d ln V is 0.35 eV and its dE/dP is −3.3 meV per GPa.", "The integral of the spin density's size, which is 0.58 μB per atom, changes by −0.02% when squeezed and by +0.02% when stretched, so d ln m/d ln V is 0.01. The net moment doesn't change.", "Its elastic constants didn't settle whether the structure is mechanically stable, and these results are for it with its symmetry kept.", "A slope of under 1 eV in the volume is within the method's error, so even its sign is unsure.", "The remaining notes are on the crystal's structure and ground state.", "The lowest calculated mixture of competing phases rests on the fitted energy of Cr, with which that metal's compounds are usually off by 0.1 eV for each of its atoms, and seldom by over 0.3. Alloys and other metal-rich compounds of Cr are left out in r²SCAN+U, and one of them might lower the mixture.", "The magnetic order is undecided, since the lowest states are too close to rank with confidence.", "The gap depends on the order: in r²SCAN+U and on the same k-points, another state, with opposed spins and no net moment, has a gap that is 0.17 eV wider."]}, "run_times": {"this_property": ["r²SCAN+U relaxation in a fixed cell, 6 runs (7 atoms, 540 k-points, spin-polarised): from 8 s (1 step) to 15 s (4 steps) on 16 vCPUs (AMD EPYC), summing to 73 s.", "r²SCAN+U single point with band energies, 3 runs (7 atoms, 540 k-points, bands at 52 k-points, spin-polarised): 18 to 19 s each on 4 vCPUs (AMD EPYC), summing to 55 s.", "Together these used 23 vCPU-minutes."]}}